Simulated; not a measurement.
{"formula": "C8H11N5O4", "space_group": "P-1", "property": "electric field gradients and quadrupole couplings", "method": {"name": "r²SCAN+rVV10", "program": "dft", "known_error": "In our tests on 74 crystals, 83 quadrupole couplings of various elements lay typically 10% from the measured ones, and within 25% four times in five, though small ones can be far off."}, "notes": ["The gradients are for atoms at rest. Vzz is the tensor's principal value of largest size. A coupling is the size of eQVzz/h, for the isotope's tabulated quadrupole moment Q (Stone, IAEA, INDC(NDS)-0833, 2021). A site's number counts its element's sites in the structure's order.", "Our tests had no ²H, and no ¹⁴N in a molecule. Where water or a CH₃, NH₃ or NH₄ group turns, a measured coupling is an average, and can be far smaller.", "The remaining notes are on the crystal's structure and ground state.", "In a crystal of molecules, the gap in r²SCAN+rVV10 was typically 35 to 45% narrower than by G₀W₀ in our tests."], "caution": "Some of these results are doubtful; see the notes after them.", "structure": {"cell": {"a": 6.954, "b": 8.035, "c": 9.047, "alpha": 97.55, "beta": 99.72, "gamma": 94.16}, "sites": [["C", "2i", -0.0099, 0.0799, 0.189], ["C", "2i", 0.0827, 0.7596, 0.8519], ["C", "2i", 0.0931, 0.0473, 0.3193], ["C", "2i", 0.1592, 0.1557, 0.4673], ["C", "2i", 0.3071, 0.3386, 0.9711], ["C", "2i", 0.3305, 0.6209, 0.3312], ["C", "2i", 0.3544, 0.4705, 0.2245], ["C", "2i", 0.4493, 0.2099, 0.1652], ["H", "2i", 0.0405, 0.0239, 0.9033], ["H", "2i", 0.0111, 0.3334, 0.3941], ["H", "2i", 0.138, 0.9211, 0.321], ["H", "2i", 0.1836, 0.4507, 0.7928], ["H", "2i", 0.1757, 0.6218, 0.3405], ["H", "2i", 0.2264, 0.5812, 0.0388], ["H", "2i", 0.2604, 0.2491, 0.7456], ["H", "2i", 0.4166, 0.6177, 0.4429], ["H", "2i", 0.3744, 0.736, 0.2883], ["H", "2i", 0.4176, 0.9232, 0.6769], ["H", "2i", 0.4508, 0.0216, 0.8654], ["O", "2i", 0.0821, 0.6357, 0.7479], ["O", "2i", 0.0948, 0.3036, 0.4938], ["O", "2i", 0.1403, 0.7546, 0.99], ["O", "2i", 0.2697, 0.1009, 0.5674], ["N", "2i", 0.2442, 0.3458, 0.8266], ["N", "2i", 0.2884, 0.4738, 0.0751], ["N", "2i", 0.389, 0.2046, 0.0152], ["N", "2i", 0.4342, 0.3413, 0.2737], ["N", "2i", 0.4702, 0.9223, 0.7879]], "relaxed_in": "r²SCAN+rVV10", "starting_structure": "a measured one from the Crystallography Open Database"}, "values": {"sites": {"C1": {"Vzz_1e21_V_per_m2": 3.51, "asymmetry": 0.42}, "C2": {"Vzz_1e21_V_per_m2": 3.59, "asymmetry": 0.34}, "C3": {"Vzz_1e21_V_per_m2": 2.93, "asymmetry": 0.6}, "C4": {"Vzz_1e21_V_per_m2": 3.55, "asymmetry": 0.65}, "C5": {"Vzz_1e21_V_per_m2": 2.58, "asymmetry": 0.73}, "C6": {"Vzz_1e21_V_per_m2": 1.32, "asymmetry": 0.62}, "C7": {"Vzz_1e21_V_per_m2": 3.87, "asymmetry": 0.86}, "C8": {"Vzz_1e21_V_per_m2": 3.02, "asymmetry": 0.16}, "H1": {"Vzz_1e21_V_per_m2": 2.82, "asymmetry": 0.06, "isotope": "2H", "quadrupole_coupling_size_MHz": 0.195, "highest_NQR_line_MHz": 0.149}, "H2": {"Vzz_1e21_V_per_m2": 1.33, "asymmetry": 0.33, "isotope": "2H", "quadrupole_coupling_size_MHz": 0.092, "highest_NQR_line_MHz": 0.076}, "H3": {"Vzz_1e21_V_per_m2": 2.85, "asymmetry": 0.06, "isotope": "2H", "quadrupole_coupling_size_MHz": 0.197, "highest_NQR_line_MHz": 0.15}, "H4": {"Vzz_1e21_V_per_m2": 2.74, "asymmetry": 0.2, "isotope": "2H", "quadrupole_coupling_size_MHz": 0.19, "highest_NQR_line_MHz": 0.152}, "H5": {"Vzz_1e21_V_per_m2": 2.72, "asymmetry": 0.03, "isotope": "2H", "quadrupole_coupling_size_MHz": 0.188, "highest_NQR_line_MHz": 0.143}, "H6": {"Vzz_1e21_V_per_m2": 1.89, "asymmetry": 0.28, "isotope": "2H", "quadrupole_coupling_size_MHz": 0.13, "highest_NQR_line_MHz": 0.107}, "H7": {"Vzz_1e21_V_per_m2": 3.01, "asymmetry": 0.17, "isotope": "2H", "quadrupole_coupling_size_MHz": 0.208, "highest_NQR_line_MHz": 0.165}, "H8": {"Vzz_1e21_V_per_m2": 2.7, "asymmetry": 0.05, "isotope": "2H", "quadrupole_coupling_size_MHz": 0.187, "highest_NQR_line_MHz": 0.142}, "H9": {"Vzz_1e21_V_per_m2": 2.78, "asymmetry": 0.05, "isotope": "2H", "quadrupole_coupling_size_MHz": 0.192, "highest_NQR_line_MHz": 0.146}, "H10": {"Vzz_1e21_V_per_m2": 3.53, "asymmetry": 0.14, "isotope": "2H", "quadrupole_coupling_size_MHz": 0.244, "highest_NQR_line_MHz": 0.191}, "H11": {"Vzz_1e21_V_per_m2": 2.96, "asymmetry": 0.2, "isotope": "2H", "quadrupole_coupling_size_MHz": 0.204, "highest_NQR_line_MHz": 0.164}, "O1": {"Vzz_1e21_V_per_m2": 10.1, "asymmetry": 0.94, "isotope": "17O", "quadrupole_coupling_size_MHz": 6.28, "highest_NQR_line_MHz": 1.68}, "O2": {"Vzz_1e21_V_per_m2": 11.6, "asymmetry": 0.15, "isotope": "17O", "quadrupole_coupling_size_MHz": 7.16, "highest_NQR_line_MHz": 2.14}, "O3": {"Vzz_1e21_V_per_m2": -13.1, "asymmetry": 0.4, "isotope": "17O", "quadrupole_coupling_size_MHz": 8.13, "highest_NQR_line_MHz": 2.37}, "O4": {"Vzz_1e21_V_per_m2": -14.2, "asymmetry": 0.2, "isotope": "17O", "quadrupole_coupling_size_MHz": 8.81, "highest_NQR_line_MHz": 2.62}, "N1": {"Vzz_1e21_V_per_m2": -5.94, "asymmetry": 0.58, "Vzz_axis": "at 89° to the line to its nearest atom, an H", "isotope": "14N", "quadrupole_coupling_size_MHz": 2.94, "highest_NQR_line_MHz": 2.63}, "N2": {"Vzz_1e21_V_per_m2": -5.05, "asymmetry": 0.72, "Vzz_axis": "at 89° to the line to its nearest atom, an H", "isotope": "14N", "quadrupole_coupling_size_MHz": 2.49, "highest_NQR_line_MHz": 2.32}, "N3": {"Vzz_1e21_V_per_m2": -5.98, "asymmetry": 0.91, "Vzz_axis": "at 59° to its shortest bond (to C)", "isotope": "14N", "quadrupole_coupling_size_MHz": 2.95, "highest_NQR_line_MHz": 2.88}, "N4": {"Vzz_1e21_V_per_m2": -7.28, "asymmetry": 0.39, "Vzz_axis": "at 55° to its shortest bond (to C)", "isotope": "14N", "quadrupole_coupling_size_MHz": 3.6, "highest_NQR_line_MHz": 3.05}, "N5": {"Vzz_1e21_V_per_m2": -6.09, "asymmetry": 0.39, "Vzz_axis": "at 88° to the line to its nearest atom, an H", "isotope": "14N", "quadrupole_coupling_size_MHz": 3.01, "highest_NQR_line_MHz": 2.55}}}, "ground_state": {"method": "r²SCAN+rVV10", "program": "dft", "energy_above_hull_meV_per_atom": 133, "magnetic_order": "none"}, "notes_on_the_results": {"notes": ["By Löwdin's projections, N3's p orbital along the axis of Vzz holds 1.56 electrons, and the two across it 1.23 each on average; N4's p orbital along the axis of Vzz holds 1.59 electrons, and the two across it 1.19 each on average; N5's p orbital along the axis of Vzz holds 1.60 electrons, and the two across it 1.29 each on average. These counts move charge from anions to cations, so they compare only between sites with like neighbours, and to about 0.03 electron. In our tests such counts followed large changes of a gradient, but not always those of about 10%.", "Where the asymmetry is near 1, Vzz's sign and axis say little.", "The remaining notes are on the crystal's structure and ground state.", "Its volume ends 8% smaller than in the measured structure from which it began. The calculation leaves out thermal and zero-point expansion."]}, "run_times": {"this_property": ["r²SCAN+rVV10 single point with electric field gradients (56 atoms, 80 k-points): 21 s on 16 vCPUs (AMD EPYC).", "r²SCAN+rVV10 single point (56 atoms, 80 k-points): 33 s on 16 vCPUs (AMD EPYC).", "Together these used 14 vCPU-minutes."]}}